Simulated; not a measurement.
{"material": "amorphous Al₀.₆Nb₀.₄O₁.₉ on 4H-SiC", "family": "amorphous insulators on GaN and silicon carbide", "design": {"channel": "4H-SiC", "host": "Al", "guest": "Nb", "share": 0.4, "nitrogen": 0}, "what": "one periodic stack of amorphous Al₀.₆Nb₀.₄O₁.₉ and 4H-SiC(0001), with two interfaces", "formula": "Al22Nb14C120H24O80Si120", "method": "Quenched from the melt with the learned potential PET-MAD, and partly relaxed in r²SCAN with the channel's inner planes held. The barriers use this stack's line-up, HSE06 edges for the channel, and dielectric-dependent PBE0 edges for the vibrating glass. The channel is two mirrored halves, whose backs are capped with hydrogen and face each other across a gap.", "check_against_measurements": {"summary": "Barriers for holes were compared with 18 photoemission values from three groups, mostly of simple oxides on GaN. A change of insulator within one group's values was 0.63 eV off, against 1.03 eV for predicting no change, but among the metal oxides alone it was hardly better than predicting no change. Barriers for electrons failed the same check (1.6 eV off, no better than no change), and oxynitrides, the interface's own dipole and the other properties are unchecked.", "properties": {"barrier for holes": {"bar": "missed, with an error in a change of 0.63 eV, where 0.5 was allowed and predicting no change gives 1.03", "least_change_taken_as_resolved": "0.65 eV"}}, "failed": {"barrier for electrons": "an error in a change of 1.63 eV, against a bar of 0.50 and 1.60 for predicting no change"}}, "known_limit": "Against 12 measured cases on GaN and SiC, ten of this method's conduction edges were within about 0.8 eV, as often high as low. MgO's was about 3 eV too low, and that of an oxide of Al and Ti 1.5 eV too high. So a change in the barrier for electrons between insulators was no better than predicting none.", "caveats": ["By our own rule, a cell is partly crystallised if its cations' strongest Bragg peak is over half a perfect crystal's. Glassy ones have 0.15 to 0.4 of it, and some lie between.", "The hybrid's gaps of these glasses can miss those of real films by about 2 eV either way. Silica's is 9.9 eV against a measured 8.9 (Afanas'ev and Stesmans, 2000), and MgO's barriers on GaN are 2.3 eV for holes and 0.1 for electrons, against a measured 1.2 and 2.8 (Supardan and colleagues, 2019)."], "against_photoemission": "This very pair wasn't compared. In the check's Al₂O₃ on 4H-SiC, the insulator's conduction edge over the channel's valence edge is 0.82 eV below one group's measured value, and the barrier for holes is 0.71 eV above one group's measured value. This design may miss by another amount.", "quench_ps": 13.8, "partly_crystallised": false, "strongest_bragg_peak_of_the_cations": 0.174, "barriers_ev": {"electrons": 0.067, "holes": 3.082}, "r2scan_gap_at_one_k_point_ev": 1.773, "largest_force_left_ev_angstrom": 0.288, "structure_from_learned_potential": {"lattice_angstrom": [[9.228, 5.328, 0.0], [-9.228, 5.328, 0.0], [0.0, 0.0, 45.294]], "sites_fractional": [["Si", 0.9973, 0.5008, 0.6045], ["Si", 0.1599, 0.8321, 0.6063], ["Si", 0.9996, 0.0053, 0.6042], ["Si", 0.1659, 0.3419, 0.6059], ["Si", 0.3322, 0.6699, 0.6034], ["Si", 0.3357, 0.1726, 0.608], ["Si", 0.4954, 0.5007, 0.6061], ["Si", 0.6685, 0.8379, 0.6043], ["Si", 0.4946, 0.9955, 0.6058], ["Si", 0.6667, 0.3351, 0.6039], ["Si", 0.8339, 0.6701, 0.6063], ["Si", 0.83, 0.1667, 0.603], ["C", 0.1644, 0.669, 0.5911], ["C", 0.3295, 0.0014, 0.5932], ["C", 0.1687, 0.1726, 0.5927], ["C", 0.3336, 0.5038, 0.5904], ["C", 0.5003, 0.8349, 0.5905], ["C", 0.4995, 0.3364, 0.5918], ["C", 0.6649, 0.6672, 0.5927], ["C", 0.8335, 0.0029, 0.5899], ["C", 0.6615, 0.1645, 0.591], ["C", 0.8322, 0.5035, 0.5908], ["C", 0.9983, 0.8367, 0.591], ["C", 0.9968, 0.3342, 0.5907], ["Si", 0.166, 0.6673, 0.5495], ["Si", 0.3323, 0.0004, 0.5505], ["Si", 0.1676, 0.1679, 0.5503], ["Si", 0.3336, 0.5004, 0.5494], ["Si", 0.5001, 0.8337, 0.5492], ["Si", 0.4995, 0.3338, 0.5499], ["Si", 0.6661, 0.6662, 0.5501], ["Si", 0.8335, 0.0004, 0.5488], ["Si", 0.6653, 0.1658, 0.5494], ["Si", 0.8332, 0.5011, 0.5495], ["Si", 0.9999, 0.8337, 0.5496], ["Si", 0.9997, 0.3335, 0.5493], ["C", 0.1667, 0.5, 0.5357], ["C", 0.3333, 0.8333, 0.5357], ["C", 0.1667, 1.0, 0.5357], ["C", 0.3333, 0.3333, 0.5357], ["C", 0.5, 0.6667, 0.5357], ["C", 0.5, 0.1667, 0.5357], ["C", 0.6667, 0.5, 0.5357], ["C", 0.8333, 0.8333, 0.5357], ["C", 0.6667, 1.0, 0.5357], ["C", 0.8333, 0.3333, 0.5357], ["C", 0.0, 0.6667, 0.5357], ["C", 0.0, 0.1667, 0.5357], ["Si", 0.1667, 0.5, 0.4939], ["Si", 0.3333, 0.8333, 0.4939], ["Si", 0.1667, 1.0, 0.4939], ["Si", 0.3333, 0.3333, 0.4939], ["Si", 0.5, 0.6667, 0.4939], ["Si", 0.5, 0.1667, 0.4939], ["Si", 0.6667, 0.5, 0.4939], ["Si", 0.8333, 0.8333, 0.4939], ["Si", 0.6667, 1.0, 0.4939], ["Si", 0.8333, 0.3333, 0.4939], ["Si", 0.0, 0.6667, 0.4939], ["Si", 0.0, 0.1667, 0.4939], ["C", 0.1667, 0.6667, 0.4799], ["C", 0.3333, 0.0, 0.4799], ["C", 0.1667, 0.1667, 0.4799], ["C", 0.3333, 0.5, 0.4799], ["C", 0.5, 0.8333, 0.4799], ["C", 0.5, 0.3333, 0.4799], ["C", 0.6667, 0.6667, 0.4799], ["C", 0.8333, 0.0, 0.4799], ["C", 0.6667, 0.1667, 0.4799], ["C", 0.8333, 0.5, 0.4799], ["C", 0.0, 0.8333, 0.4799], ["C", 0.0, 0.3333, 0.4799], ["Si", 0.1667, 0.6667, 0.4383], ["Si", 0.3333, 0.0, 0.4383], ["Si", 0.1667, 0.1667, 0.4383], ["Si", 0.3333, 0.5, 0.4383], ["Si", 0.5, 0.8333, 0.4383], ["Si", 0.5, 0.3333, 0.4383], ["Si", 0.6667, 0.6667, 0.4383], ["Si", 0.8333, 0.0, 0.4383], ["Si", 0.6667, 0.1667, 0.4383], ["Si", 0.8333, 0.5, 0.4383], ["Si", 0.0, 0.8333, 0.4383], ["Si", 0.0, 0.3333, 0.4383], ["C", 1.0, 0.5, 0.4245], ["C", 0.1667, 0.8333, 0.4245], ["C", 0.0, 0.0, 0.4245], ["C", 0.1667, 0.3333, 0.4245], ["C", 0.3333, 0.6667, 0.4245], ["C", 0.3333, 0.1667, 0.4245], ["C", 0.5, 0.5, 0.4245], ["C", 0.6667, 0.8333, 0.4245], ["C", 0.5, 1.0, 0.4245], ["C", 0.6667, 0.3333, 0.4245], ["C", 0.8333, 0.6667, 0.4245], ["C", 0.8333, 0.1667, 0.4245], ["Si", 1.0, 0.5, 0.3827], ["Si", 0.1667, 0.8333, 0.3827], ["Si", 0.0, 0.0, 0.3827], ["Si", 0.1667, 0.3333, 0.3827], ["Si", 0.3333, 0.6667, 0.3827], ["Si", 0.3333, 0.1667, 0.3827], ["Si", 0.5, 0.5, 0.3827], ["Si", 0.6667, 0.8333, 0.3827], ["Si", 0.5, 1.0, 0.3827], ["Si", 0.6667, 0.3333, 0.3827], ["Si", 0.8333, 0.6667, 0.3827], ["Si", 0.8333, 0.1667, 0.3827], ["C", 0.1667, 0.6667, 0.3688], ["C", 0.3333, 0.0, 0.3688], ["C", 0.1667, 0.1667, 0.3688], ["C", 0.3333, 0.5, 0.3688], ["C", 0.5, 0.8333, 0.3688], ["C", 0.5, 0.3333, 0.3688], ["C", 0.6667, 0.6667, 0.3688], ["C", 0.8333, 0.0, 0.3688], ["C", 0.6667, 0.1667, 0.3688], ["C", 0.8333, 0.5, 0.3688], ["C", 0.0, 0.8333, 0.3688], ["C", 0.0, 0.3333, 0.3688], ["H", 0.1667, 0.6667, 0.3451], ["H", 0.3333, 0.0, 0.3451], ["H", 0.1667, 0.1667, 0.3451], ["H", 0.3333, 0.5, 0.3451], ["H", 0.5, 0.8333, 0.3451], ["H", 0.5, 0.3333, 0.3451], ["H", 0.6667, 0.6667, 0.3451], ["H", 0.8333, 0.0, 0.3451], ["H", 0.6667, 0.1667, 0.3451], ["H", 0.8333, 0.5, 0.3451], ["H", 0.0, 0.8333, 0.3451], ["H", 0.0, 0.3333, 0.3451], ["Si", 0.9986, 0.5025, 0.999], ["Si", 0.1673, 0.8364, 0.9993], ["Si", 0.9949, 0.9999, 0.9978], ["Si", 0.1685, 0.3334, 0.9995], ["Si", 0.3303, 0.6675, 0.9991], ["Si", 0.335, 0.1665, 0.0023], ["Si", 0.5008, 0.502, 0.0009], ["Si", 0.6658, 0.8309, 0.9996], ["Si", 0.5025, 0.0029, 0.0013], ["Si", 0.6685, 0.3311, 0.001], ["Si", 0.8289, 0.6582, 0.998], ["Si", 0.8311, 0.168, 0.0025], ["C", 0.1656, 0.669, 0.0135], ["C", 0.3338, 0.9998, 0.0147], ["C", 0.1644, 0.1638, 0.0135], ["C", 0.3336, 0.5015, 0.0138], ["C", 0.5006, 0.8333, 0.0131], ["C", 0.5014, 0.3354, 0.0142], ["C", 0.6672, 0.6668, 0.0133], ["C", 0.8306, 0.9984, 0.014], ["C", 0.6659, 0.1666, 0.016], ["C", 0.8323, 0.4985, 0.0146], ["C", 0.9964, 0.8319, 0.0115], ["C", 0.0019, 0.3353, 0.0131], ["Si", 0.1662, 0.6671, 0.0551], ["Si", 0.333, 0.9995, 0.056], ["Si", 0.1656, 0.1657, 0.0553], ["Si", 0.3332, 0.5003, 0.0554], ["Si", 0.5003, 0.8332, 0.0553], ["Si", 0.5005, 0.3341, 0.0559], ["Si", 0.667, 0.6668, 0.0554], ["Si", 0.8327, 0.9991, 0.0556], ["Si", 0.6666, 0.1668, 0.0566], ["Si", 0.8335, 0.5001, 0.0556], ["Si", 0.9992, 0.8329, 0.0544], ["Si", 0.0008, 0.3343, 0.0552], ["C", 0.1667, 0.5, 0.0694], ["C", 0.3333, 0.8333, 0.0694], ["C", 0.1667, 1.0, 0.0694], ["C", 0.3333, 0.3333, 0.0694], ["C", 0.5, 0.6667, 0.0694], ["C", 0.5, 0.1667, 0.0694], ["C", 0.6667, 0.5, 0.0694], ["C", 0.8333, 0.8333, 0.0694], ["C", 0.6667, 1.0, 0.0694], ["C", 0.8333, 0.3333, 0.0694], ["C", 0.0, 0.6667, 0.0694], ["C", 0.0, 0.1667, 0.0694], ["Si", 0.1667, 0.5, 0.1112], ["Si", 0.3333, 0.8333, 0.1112], ["Si", 0.1667, 1.0, 0.1112], ["Si", 0.3333, 0.3333, 0.1112], ["Si", 0.5, 0.6667, 0.1112], ["Si", 0.5, 0.1667, 0.1112], ["Si", 0.6667, 0.5, 0.1112], ["Si", 0.8333, 0.8333, 0.1112], ["Si", 0.6667, 1.0, 0.1112], ["Si", 0.8333, 0.3333, 0.1112], ["Si", 0.0, 0.6667, 0.1112], ["Si", 0.0, 0.1667, 0.1112], ["C", 0.1667, 0.6667, 0.1251], ["C", 0.3333, 0.0, 0.1251], ["C", 0.1667, 0.1667, 0.1251], ["C", 0.3333, 0.5, 0.1251], ["C", 0.5, 0.8333, 0.1251], ["C", 0.5, 0.3333, 0.1251], ["C", 0.6667, 0.6667, 0.1251], ["C", 0.8333, 0.0, 0.1251], ["C", 0.6667, 0.1667, 0.1251], ["C", 0.8333, 0.5, 0.1251], ["C", 0.0, 0.8333, 0.1251], ["C", 0.0, 0.3333, 0.1251], ["Si", 0.1667, 0.6667, 0.1668], ["Si", 0.3333, 0.0, 0.1668], ["Si", 0.1667, 0.1667, 0.1668], ["Si", 0.3333, 0.5, 0.1668], ["Si", 0.5, 0.8333, 0.1668], ["Si", 0.5, 0.3333, 0.1668], ["Si", 0.6667, 0.6667, 0.1668], ["Si", 0.8333, 0.0, 0.1668], ["Si", 0.6667, 0.1667, 0.1668], ["Si", 0.8333, 0.5, 0.1668], ["Si", 0.0, 0.8333, 0.1668], ["Si", 0.0, 0.3333, 0.1668], ["C", 1.0, 0.5, 0.1805], ["C", 0.1667, 0.8333, 0.1805], ["C", 0.0, 0.0, 0.1805], ["C", 0.1667, 0.3333, 0.1805], ["C", 0.3333, 0.6667, 0.1805], ["C", 0.3333, 0.1667, 0.1805], ["C", 0.5, 0.5, 0.1805], ["C", 0.6667, 0.8333, 0.1805], ["C", 0.5, 1.0, 0.1805], ["C", 0.6667, 0.3333, 0.1805], ["C", 0.8333, 0.6667, 0.1805], ["C", 0.8333, 0.1667, 0.1805], ["Si", 1.0, 0.5, 0.2224], ["Si", 0.1667, 0.8333, 0.2224], ["Si", 0.0, 0.0, 0.2224], ["Si", 0.1667, 0.3333, 0.2224], ["Si", 0.3333, 0.6667, 0.2224], ["Si", 0.3333, 0.1667, 0.2224], ["Si", 0.5, 0.5, 0.2224], ["Si", 0.6667, 0.8333, 0.2224], ["Si", 0.5, 1.0, 0.2224], ["Si", 0.6667, 0.3333, 0.2224], ["Si", 0.8333, 0.6667, 0.2224], ["Si", 0.8333, 0.1667, 0.2224], ["C", 0.1667, 0.6667, 0.2363], ["C", 0.3333, 0.0, 0.2363], ["C", 0.1667, 0.1667, 0.2363], ["C", 0.3333, 0.5, 0.2363], ["C", 0.5, 0.8333, 0.2363], ["C", 0.5, 0.3333, 0.2363], ["C", 0.6667, 0.6667, 0.2363], ["C", 0.8333, 0.0, 0.2363], ["C", 0.6667, 0.1667, 0.2363], ["C", 0.8333, 0.5, 0.2363], ["C", 0.0, 0.8333, 0.2363], ["C", 0.0, 0.3333, 0.2363], ["H", 0.1667, 0.6667, 0.2599], ["H", 0.3333, 0.0, 0.2599], ["H", 0.1667, 0.1667, 0.2599], ["H", 0.3333, 0.5, 0.2599], ["H", 0.5, 0.8333, 0.2599], ["H", 0.5, 0.3333, 0.2599], ["H", 0.6667, 0.6667, 0.2599], ["H", 0.8333, 0.0, 0.2599], ["H", 0.6667, 0.1667, 0.2599], ["H", 0.8333, 0.5, 0.2599], ["H", 0.0, 0.8333, 0.2599], ["H", 0.0, 0.3333, 0.2599], ["O", 0.1751, 0.3745, 0.6405], ["O", 0.478, 0.9656, 0.6416], ["O", 0.7532, 0.0033, 0.7425], ["Al", 0.5975, 0.2687, 0.7233], ["O", 0.5778, 0.7281, 0.7769], ["O", 0.8059, 0.6287, 0.9626], ["O", 0.4457, 0.144, 0.7441], ["O", 0.3555, 0.5794, 0.8032], ["Al", 0.3599, 0.0246, 0.9452], ["O", 0.4659, 0.3167, 0.8045], ["Nb", 0.6895, 0.1938, 0.9329], ["O", 0.7344, 0.2765, 0.8311], ["Al", 0.3264, 0.6894, 0.926], ["O", 0.2284, 0.0187, 0.9171], ["Al", 0.019, 0.6262, 0.669], ["O", 0.9903, 0.5111, 0.9637], ["Al", 0.8802, 0.5399, 0.9386], ["O", 0.9897, 0.9729, 0.8137], ["O", 0.7495, 0.0635, 0.9176], ["Nb", 0.7635, 0.7052, 0.8687], ["O", 0.4716, 0.4901, 0.6429], ["O", 0.3709, 0.4083, 0.7496], ["O", 0.3764, 0.4634, 0.8575], ["O", 0.3181, 0.6607, 0.746], ["O", 0.1315, 0.8156, 0.6428], ["O", 0.3282, 0.6718, 0.964], ["Al", 0.9869, 0.8529, 0.6599], ["O", 0.8703, 0.1834, 0.6924], ["O", 0.3437, 0.9015, 0.7045], ["O", 0.4252, 0.668, 0.6868], ["O", 0.6075, 0.9581, 0.8105], ["O", 0.0098, 0.7664, 0.6919], ["Nb", 0.0774, 0.9423, 0.7819], ["Al", 0.7174, 0.8317, 0.7523], ["Al", 0.4214, 0.2752, 0.7671], ["O", 0.8766, 0.4676, 0.6885], ["O", 0.9071, 0.8666, 0.754], ["O", 0.2057, 0.8875, 0.8674], ["Al", 0.8282, 0.4843, 0.7559], ["O", 0.3526, 0.191, 0.6438], ["Nb", 0.7869, 0.297, 0.6695], ["O", 0.8152, 0.5979, 0.73], ["O", 0.6861, 0.8607, 0.6399], ["O", 0.6739, 0.3171, 0.9654], ["Al", 0.3197, 0.5163, 0.6616], ["Al", 0.6233, 0.5278, 0.7252], ["O", 0.6553, 0.4885, 0.8518], ["Al", 0.2918, 0.0166, 0.7241], ["O", 0.3137, 0.8445, 0.9172], ["Nb", 0.1783, 0.6938, 0.7303], ["O", 0.8522, 0.6855, 0.6423], ["O", 0.0894, 0.247, 0.8816], ["Al", 0.231, 0.2874, 0.7207], ["Al", 0.5961, 0.6553, 0.9373], ["O", 0.4595, 0.6488, 0.9153], ["O", 0.6774, 0.3312, 0.6396], ["Al", 0.424, 0.3365, 0.6687], ["Nb", 0.4187, 0.3106, 0.8432], ["Al", 0.8187, 0.0083, 0.9471], ["Nb", 0.8181, 0.4761, 0.8327], ["O", 0.5038, 0.0202, 0.9653], ["Nb", 0.8002, 0.0016, 0.6707], ["O", 0.0219, 0.5561, 0.7502], ["Nb", 0.1541, 0.7443, 0.8399], ["Al", 0.1349, 0.8272, 0.9234], ["O", 0.216, 0.1847, 0.84], ["O", 0.2261, 0.1226, 0.7743], ["O", 0.0708, 0.267, 0.7365], ["O", 0.9046, 0.9132, 0.8743], ["O", 0.4392, 0.1714, 0.8628], ["O", 0.2301, 0.1281, 0.7115], ["O", 0.6218, 0.1901, 0.6911], ["O", 0.7986, 0.3721, 0.9163], ["O", 0.4987, 0.498, 0.9633], ["Al", 0.7557, 0.1364, 0.8156], ["O", 0.3508, 0.1763, 0.9654], ["O", 0.3498, 0.3434, 0.9128], ["O", 0.7719, 0.3078, 0.7397], ["O", 0.0223, 0.5386, 0.841], ["O", 0.1927, 0.5439, 0.9039], ["O", 0.8878, 0.9061, 0.6899], ["O", 0.7093, 0.6601, 0.9076], ["O", 0.8759, 0.1244, 0.8401], ["O", 0.6692, 0.71, 0.7227], ["O", 0.9812, 0.6781, 0.9141], ["O", 0.6225, 0.9376, 0.6882], ["O", 0.6755, 0.8253, 0.9613], ["O", 0.6293, 0.739, 0.8454], ["Al", 0.3504, 0.0301, 0.8887], ["Nb", 0.0127, 0.0874, 0.8531], ["O", 0.1886, 0.8679, 0.9633], ["O", 0.8123, 0.153, 0.9665], ["O", 0.6086, 0.4021, 0.7534], ["O", 0.1673, 0.6355, 0.6902], ["O", 0.9877, 0.9998, 0.6407], ["Nb", 0.4238, 0.8309, 0.675], ["Al", 0.3971, 0.5766, 0.7661], ["Al", 0.3406, 0.3264, 0.9501], ["O", 0.137, 0.824, 0.8047], ["O", 0.9888, 0.4976, 0.6402], ["O", 0.9142, 0.6915, 0.8497], ["O", 0.3428, 0.7653, 0.8387], ["O", 0.3328, 0.6716, 0.6397], ["O", 0.1917, 0.331, 0.9641], ["Al", 0.882, 0.7752, 0.7172], ["O", 0.5016, 0.1211, 0.9156], ["O", 0.8276, 0.5225, 0.794], ["O", 0.305, 0.3836, 0.6881], ["O", 0.5519, 0.3863, 0.6986], ["Nb", 0.2597, 0.4239, 0.8908], ["Nb", 0.876, 0.1997, 0.7435], ["Nb", 0.5017, 0.7575, 0.8194], ["O", 0.166, 0.8648, 0.7462], ["O", 0.8653, 0.2103, 0.784], ["O", 0.8216, 0.16, 0.6397], ["O", 0.9697, 0.0053, 0.9621]]}, "structure_after_r2scan": {"lattice_angstrom": [[9.228, 5.328, 0.0], [-9.228, 5.328, 0.0], [0.0, 0.0, 45.294]], "sites_fractional": [["Si", 0.9995, 0.5006, 0.6051], ["Si", 0.1643, 0.8351, 0.6056], ["Si", 0.9992, 0.9995, 0.604], ["Si", 0.167, 0.3381, 0.6062], ["Si", 0.3339, 0.6668, 0.6039], ["Si", 0.3376, 0.1684, 0.6075], ["Si", 0.4974, 0.4974, 0.6058], ["Si", 0.6678, 0.8338, 0.6042], ["Si", 0.4966, 0.9926, 0.6055], ["Si", 0.6679, 0.331, 0.6038], ["Si", 0.8339, 0.6673, 0.6055], ["Si", 0.8323, 0.1633, 0.6027], ["C", 0.1667, 0.668, 0.5917], ["C", 0.3336, 0.0005, 0.5924], ["C", 0.1686, 0.1686, 0.5931], ["C", 0.3341, 0.5003, 0.5908], ["C", 0.5006, 0.8316, 0.5905], ["C", 0.5015, 0.3337, 0.5917], ["C", 0.6649, 0.6645, 0.5923], ["C", 0.8338, 0.999, 0.59], ["C", 0.6639, 0.162, 0.591], ["C", 0.833, 0.5, 0.5912], ["C", 0.9991, 0.8338, 0.5903], ["C", 0.9987, 0.3329, 0.5913], ["Si", 0.1665, 0.667, 0.5498], ["Si", 0.3333, 0.0003, 0.5502], ["Si", 0.1674, 0.1671, 0.5504], ["Si", 0.3337, 0.5, 0.5495], ["Si", 0.5, 0.8329, 0.5492], ["Si", 0.5001, 0.3335, 0.5498], ["Si", 0.6659, 0.6658, 0.5499], ["Si", 0.8334, 0.9996, 0.5488], ["Si", 0.6656, 0.1653, 0.5493], ["Si", 0.8333, 0.5003, 0.5496], ["Si", 0.9999, 0.8333, 0.5493], ["Si", 0.0, 0.3334, 0.5495], ["C", 0.1667, 0.5, 0.5357], ["C", 0.3333, 0.8333, 0.5357], ["C", 0.1667, 1.0, 0.5357], ["C", 0.3333, 0.3333, 0.5357], ["C", 0.5, 0.6667, 0.5357], ["C", 0.5, 0.1667, 0.5357], ["C", 0.6667, 0.5, 0.5357], ["C", 0.8333, 0.8333, 0.5357], ["C", 0.6667, 1.0, 0.5357], ["C", 0.8333, 0.3333, 0.5357], ["C", 0.0, 0.6667, 0.5357], ["C", 0.0, 0.1667, 0.5357], ["Si", 0.1667, 0.5, 0.4939], ["Si", 0.3333, 0.8333, 0.4939], ["Si", 0.1667, 1.0, 0.4939], ["Si", 0.3333, 0.3333, 0.4939], ["Si", 0.5, 0.6667, 0.4939], ["Si", 0.5, 0.1667, 0.4939], ["Si", 0.6667, 0.5, 0.4939], ["Si", 0.8333, 0.8333, 0.4939], ["Si", 0.6667, 1.0, 0.4939], ["Si", 0.8333, 0.3333, 0.4939], ["Si", 0.0, 0.6667, 0.4939], ["Si", 0.0, 0.1667, 0.4939], ["C", 0.1667, 0.6667, 0.4799], ["C", 0.3333, 0.0, 0.4799], ["C", 0.1667, 0.1667, 0.4799], ["C", 0.3333, 0.5, 0.4799], ["C", 0.5, 0.8333, 0.4799], ["C", 0.5, 0.3333, 0.4799], ["C", 0.6667, 0.6667, 0.4799], ["C", 0.8333, 0.0, 0.4799], ["C", 0.6667, 0.1667, 0.4799], ["C", 0.8333, 0.5, 0.4799], ["C", 0.0, 0.8333, 0.4799], ["C", 0.0, 0.3333, 0.4799], ["Si", 0.1667, 0.6667, 0.4383], ["Si", 0.3333, 0.0, 0.4383], ["Si", 0.1667, 0.1667, 0.4383], ["Si", 0.3333, 0.5, 0.4383], ["Si", 0.5, 0.8333, 0.4383], ["Si", 0.5, 0.3333, 0.4383], ["Si", 0.6667, 0.6667, 0.4383], ["Si", 0.8333, 0.0, 0.4383], ["Si", 0.6667, 0.1667, 0.4383], ["Si", 0.8333, 0.5, 0.4383], ["Si", 0.0, 0.8333, 0.4383], ["Si", 0.0, 0.3333, 0.4383], ["C", 1.0, 0.5, 0.4245], ["C", 0.1667, 0.8333, 0.4245], ["C", 0.0, 0.0, 0.4245], ["C", 0.1667, 0.3333, 0.4245], ["C", 0.3333, 0.6667, 0.4245], ["C", 0.3333, 0.1667, 0.4245], ["C", 0.5, 0.5, 0.4245], ["C", 0.6667, 0.8333, 0.4245], ["C", 0.5, 1.0, 0.4245], ["C", 0.6667, 0.3333, 0.4245], ["C", 0.8333, 0.6667, 0.4245], ["C", 0.8333, 0.1667, 0.4245], ["Si", 1.0, 0.5, 0.3827], ["Si", 0.1667, 0.8333, 0.3827], ["Si", 0.0, 0.0, 0.3827], ["Si", 0.1667, 0.3333, 0.3827], ["Si", 0.3333, 0.6667, 0.3827], ["Si", 0.3333, 0.1667, 0.3827], ["Si", 0.5, 0.5, 0.3827], ["Si", 0.6667, 0.8333, 0.3827], ["Si", 0.5, 1.0, 0.3827], ["Si", 0.6667, 0.3333, 0.3827], ["Si", 0.8333, 0.6667, 0.3827], ["Si", 0.8333, 0.1667, 0.3827], ["C", 0.1667, 0.6667, 0.3688], ["C", 0.3333, 0.0, 0.3688], ["C", 0.1667, 0.1667, 0.3688], ["C", 0.3333, 0.5, 0.3688], ["C", 0.5, 0.8333, 0.3688], ["C", 0.5, 0.3333, 0.3688], ["C", 0.6667, 0.6667, 0.3688], ["C", 0.8333, 0.0, 0.3688], ["C", 0.6667, 0.1667, 0.3688], ["C", 0.8333, 0.5, 0.3688], ["C", 0.0, 0.8333, 0.3688], ["C", 0.0, 0.3333, 0.3688], ["H", 0.1667, 0.6667, 0.3451], ["H", 0.3333, 0.0, 0.3451], ["H", 0.1667, 0.1667, 0.3451], ["H", 0.3333, 0.5, 0.3451], ["H", 0.5, 0.8333, 0.3451], ["H", 0.5, 0.3333, 0.3451], ["H", 0.6667, 0.6667, 0.3451], ["H", 0.8333, 0.0, 0.3451], ["H", 0.6667, 0.1667, 0.3451], ["H", 0.8333, 0.5, 0.3451], ["H", 0.0, 0.8333, 0.3451], ["H", 0.0, 0.3333, 0.3451], ["Si", 0.9966, 0.5044, 0.9979], ["Si", 0.1692, 0.8337, 0.9989], ["Si", 0.997, 0.0018, 0.9981], ["Si", 0.1683, 0.3336, 0.9995], ["Si", 0.3328, 0.6652, 0.9976], ["Si", 0.333, 0.1649, 0.0027], ["Si", 0.4996, 0.5001, 0.0022], ["Si", 0.6684, 0.8324, 0.0008], ["Si", 0.502, 0.0032, 0.0011], ["Si", 0.6691, 0.3325, 0.0001], ["Si", 0.8277, 0.6614, 0.9992], ["Si", 0.8308, 0.1673, 0.0026], ["C", 0.1672, 0.667, 0.0125], ["C", 0.3327, 0.9987, 0.0145], ["C", 0.1648, 0.1646, 0.0138], ["C", 0.3331, 0.5009, 0.0141], ["C", 0.5004, 0.8333, 0.0125], ["C", 0.5009, 0.3329, 0.0142], ["C", 0.6658, 0.6662, 0.0144], ["C", 0.8329, 0.0, 0.0146], ["C", 0.666, 0.1676, 0.0154], ["C", 0.8316, 0.5, 0.0143], ["C", 0.9985, 0.8325, 0.011], ["C", 0.0011, 0.3366, 0.0123], ["Si", 0.1666, 0.6665, 0.0547], ["Si", 0.3328, 0.9993, 0.056], ["Si", 0.1656, 0.1658, 0.0555], ["Si", 0.3329, 0.5004, 0.0555], ["Si", 0.4999, 0.8331, 0.055], ["Si", 0.5006, 0.3334, 0.0559], ["Si", 0.6665, 0.6665, 0.0559], ["Si", 0.8333, 0.9997, 0.0559], ["Si", 0.6664, 0.167, 0.0563], ["Si", 0.8332, 0.5, 0.0555], ["Si", 0.9997, 0.8329, 0.0545], ["Si", 0.0007, 0.3347, 0.0549], ["C", 0.1667, 0.5, 0.0694], ["C", 0.3333, 0.8333, 0.0694], ["C", 0.1667, 1.0, 0.0694], ["C", 0.3333, 0.3333, 0.0694], ["C", 0.5, 0.6667, 0.0694], ["C", 0.5, 0.1667, 0.0694], ["C", 0.6667, 0.5, 0.0694], ["C", 0.8333, 0.8333, 0.0694], ["C", 0.6667, 1.0, 0.0694], ["C", 0.8333, 0.3333, 0.0694], ["C", 0.0, 0.6667, 0.0694], ["C", 0.0, 0.1667, 0.0694], ["Si", 0.1667, 0.5, 0.1112], ["Si", 0.3333, 0.8333, 0.1112], ["Si", 0.1667, 1.0, 0.1112], ["Si", 0.3333, 0.3333, 0.1112], ["Si", 0.5, 0.6667, 0.1112], ["Si", 0.5, 0.1667, 0.1112], ["Si", 0.6667, 0.5, 0.1112], ["Si", 0.8333, 0.8333, 0.1112], ["Si", 0.6667, 1.0, 0.1112], ["Si", 0.8333, 0.3333, 0.1112], ["Si", 0.0, 0.6667, 0.1112], ["Si", 0.0, 0.1667, 0.1112], ["C", 0.1667, 0.6667, 0.1251], ["C", 0.3333, 0.0, 0.1251], ["C", 0.1667, 0.1667, 0.1251], ["C", 0.3333, 0.5, 0.1251], ["C", 0.5, 0.8333, 0.1251], ["C", 0.5, 0.3333, 0.1251], ["C", 0.6667, 0.6667, 0.1251], ["C", 0.8333, 0.0, 0.1251], ["C", 0.6667, 0.1667, 0.1251], ["C", 0.8333, 0.5, 0.1251], ["C", 0.0, 0.8333, 0.1251], ["C", 0.0, 0.3333, 0.1251], ["Si", 0.1667, 0.6667, 0.1668], ["Si", 0.3333, 0.0, 0.1668], ["Si", 0.1667, 0.1667, 0.1668], ["Si", 0.3333, 0.5, 0.1668], ["Si", 0.5, 0.8333, 0.1668], ["Si", 0.5, 0.3333, 0.1668], ["Si", 0.6667, 0.6667, 0.1668], ["Si", 0.8333, 0.0, 0.1668], ["Si", 0.6667, 0.1667, 0.1668], ["Si", 0.8333, 0.5, 0.1668], ["Si", 0.0, 0.8333, 0.1668], ["Si", 0.0, 0.3333, 0.1668], ["C", 1.0, 0.5, 0.1805], ["C", 0.1667, 0.8333, 0.1805], ["C", 0.0, 0.0, 0.1805], ["C", 0.1667, 0.3333, 0.1805], ["C", 0.3333, 0.6667, 0.1805], ["C", 0.3333, 0.1667, 0.1805], ["C", 0.5, 0.5, 0.1805], ["C", 0.6667, 0.8333, 0.1805], ["C", 0.5, 1.0, 0.1805], ["C", 0.6667, 0.3333, 0.1805], ["C", 0.8333, 0.6667, 0.1805], ["C", 0.8333, 0.1667, 0.1805], ["Si", 1.0, 0.5, 0.2224], ["Si", 0.1667, 0.8333, 0.2224], ["Si", 0.0, 0.0, 0.2224], ["Si", 0.1667, 0.3333, 0.2224], ["Si", 0.3333, 0.6667, 0.2224], ["Si", 0.3333, 0.1667, 0.2224], ["Si", 0.5, 0.5, 0.2224], ["Si", 0.6667, 0.8333, 0.2224], ["Si", 0.5, 1.0, 0.2224], ["Si", 0.6667, 0.3333, 0.2224], ["Si", 0.8333, 0.6667, 0.2224], ["Si", 0.8333, 0.1667, 0.2224], ["C", 0.1667, 0.6667, 0.2363], ["C", 0.3333, 0.0, 0.2363], ["C", 0.1667, 0.1667, 0.2363], ["C", 0.3333, 0.5, 0.2363], ["C", 0.5, 0.8333, 0.2363], ["C", 0.5, 0.3333, 0.2363], ["C", 0.6667, 0.6667, 0.2363], ["C", 0.8333, 0.0, 0.2363], ["C", 0.6667, 0.1667, 0.2363], ["C", 0.8333, 0.5, 0.2363], ["C", 0.0, 0.8333, 0.2363], ["C", 0.0, 0.3333, 0.2363], ["H", 0.1667, 0.6667, 0.2599], ["H", 0.3333, 0.0, 0.2599], ["H", 0.1667, 0.1667, 0.2599], ["H", 0.3333, 0.5, 0.2599], ["H", 0.5, 0.8333, 0.2599], ["H", 0.5, 0.3333, 0.2599], ["H", 0.6667, 0.6667, 0.2599], ["H", 0.8333, 0.0, 0.2599], ["H", 0.6667, 0.1667, 0.2599], ["H", 0.8333, 0.5, 0.2599], ["H", 0.0, 0.8333, 0.2599], ["H", 0.0, 0.3333, 0.2599], ["O", 0.1766, 0.3662, 0.6412], ["O", 0.4907, 0.9656, 0.6415], ["O", 0.7624, 0.9657, 0.7434], ["Al", 0.6022, 0.2328, 0.7239], ["O", 0.5962, 0.6775, 0.7771], ["O", 0.7935, 0.6366, 0.963], ["O", 0.4482, 0.1034, 0.7434], ["O", 0.3821, 0.5329, 0.806], ["Al", 0.3556, 0.031, 0.9448], ["O", 0.4738, 0.248, 0.8042], ["Nb", 0.6861, 0.1802, 0.9328], ["O", 0.7695, 0.2226, 0.8337], ["Al", 0.3729, 0.675, 0.9241], ["O", 0.2297, 0.9756, 0.9135], ["Al", 0.0092, 0.5728, 0.6752], ["O", 0.9805, 0.5215, 0.9629], ["Al", 0.8489, 0.5228, 0.9376], ["O", 0.0113, 0.902, 0.8174], ["O", 0.7481, 0.0535, 0.918], ["Nb", 0.7887, 0.6617, 0.8767], ["O", 0.4764, 0.4819, 0.6429], ["O", 0.3668, 0.3576, 0.7515], ["O", 0.3952, 0.3933, 0.8561], ["O", 0.334, 0.62, 0.7494], ["O", 0.1476, 0.8389, 0.6413], ["O", 0.3347, 0.6599, 0.9622], ["Al", 0.9944, 0.8311, 0.6589], ["O", 0.8734, 0.156, 0.6922], ["O", 0.3438, 0.8579, 0.7024], ["O", 0.4236, 0.6491, 0.6875], ["O", 0.6495, 0.9064, 0.8112], ["O", 0.007, 0.7265, 0.6898], ["Nb", 0.0915, 0.89, 0.7826], ["Al", 0.7312, 0.795, 0.7526], ["Al", 0.4229, 0.2292, 0.7669], ["O", 0.8578, 0.417, 0.6901], ["O", 0.9215, 0.8332, 0.755], ["O", 0.2085, 0.8302, 0.8639], ["Al", 0.8407, 0.445, 0.7574], ["O", 0.3589, 0.1838, 0.6432], ["Nb", 0.7646, 0.2538, 0.6685], ["O", 0.837, 0.5697, 0.7327], ["O", 0.6777, 0.8488, 0.6405], ["O", 0.6805, 0.3279, 0.9639], ["Al", 0.3233, 0.4999, 0.6623], ["Al", 0.648, 0.4984, 0.7247], ["O", 0.6551, 0.3971, 0.853], ["Al", 0.2969, 0.9768, 0.722], ["O", 0.3187, 0.8011, 0.9123], ["Nb", 0.1927, 0.6499, 0.7332], ["O", 0.8469, 0.6806, 0.6412], ["O", 0.0881, 0.1892, 0.8832], ["Al", 0.2396, 0.2535, 0.7196], ["Al", 0.6388, 0.6442, 0.9421], ["O", 0.5385, 0.6866, 0.9181], ["O", 0.6745, 0.3161, 0.6401], ["Al", 0.4398, 0.328, 0.6677], ["Nb", 0.4514, 0.2452, 0.8438], ["Al", 0.821, 0.0045, 0.9481], ["Nb", 0.8322, 0.4187, 0.8345], ["O", 0.5016, 0.0255, 0.9651], ["Nb", 0.8216, 0.9835, 0.67], ["O", 0.0353, 0.518, 0.7541], ["Nb", 0.1955, 0.6999, 0.837], ["Al", 0.1443, 0.7875, 0.9245], ["O", 0.2332, 0.1191, 0.8455], ["O", 0.2302, 0.0734, 0.7758], ["O", 0.0767, 0.2313, 0.7342], ["O", 0.9098, 0.863, 0.8809], ["O", 0.4545, 0.0871, 0.8593], ["O", 0.236, 0.0923, 0.7113], ["O", 0.6083, 0.1415, 0.6918], ["O", 0.7983, 0.3548, 0.9153], ["O", 0.4991, 0.492, 0.9648], ["Al", 0.7909, 0.0886, 0.8156], ["O", 0.3419, 0.1712, 0.9652], ["O", 0.362, 0.318, 0.9142], ["O", 0.7761, 0.2684, 0.7404], ["O", 0.0477, 0.5037, 0.8403], ["O", 0.2554, 0.5181, 0.901], ["O", 0.9055, 0.8863, 0.6907], ["O", 0.702, 0.5639, 0.9128], ["O", 0.9204, 0.0749, 0.8366], ["O", 0.6906, 0.6792, 0.7218], ["O", 0.9725, 0.6655, 0.9138], ["O", 0.6445, 0.9123, 0.6905], ["O", 0.6905, 0.8284, 0.964], ["O", 0.6543, 0.6794, 0.8488], ["Al", 0.3562, 0.9633, 0.8886], ["Nb", 0.0372, 0.0279, 0.8558], ["O", 0.1983, 0.8585, 0.9625], ["O", 0.8103, 0.1491, 0.9666], ["O", 0.6133, 0.3664, 0.7527], ["O", 0.146, 0.5671, 0.6962], ["O", 0.9809, 0.9837, 0.6408], ["Nb", 0.4583, 0.8251, 0.6736], ["Al", 0.409, 0.529, 0.7682], ["Al", 0.3427, 0.3292, 0.9512], ["O", 0.1669, 0.7716, 0.8017], ["O", 0.9932, 0.4966, 0.6408], ["O", 0.9012, 0.6212, 0.853], ["O", 0.3865, 0.7305, 0.8397], ["O", 0.3418, 0.6652, 0.6404], ["O", 0.1926, 0.3316, 0.9641], ["Al", 0.8982, 0.747, 0.7175], ["O", 0.4976, 0.1019, 0.9152], ["O", 0.828, 0.4624, 0.796], ["O", 0.3167, 0.3633, 0.6885], ["O", 0.565, 0.3603, 0.6979], ["Nb", 0.2664, 0.3636, 0.8865], ["Nb", 0.8845, 0.1627, 0.743], ["Nb", 0.5393, 0.708, 0.8211], ["O", 0.1733, 0.824, 0.7447], ["O", 0.8869, 0.1754, 0.7834], ["O", 0.8243, 0.1467, 0.6396], ["O", 0.9778, 0.0118, 0.9624]]}, "definitions": "The barrier for holes is the channel's valence edge less the insulator's, and that for electrons is the insulator's conduction edge less the channel's. By our own rule, the glass's valence edge passes over one filled level for every 20 anions, which in oxides usually puts it 0.2 to 0.7 eV under the highest, and with nitrogen can put it further. Its conduction edge passes over up to as many empty levels that are spread over fewer than ten atoms.", "run_times": ["r²SCAN and HSE06 on the channel's crystal (8 atoms): 8 s on 16 vCPUs (Intel Xeon).", "melt, quench and vibrations of the glass with PET-MAD, 6 runs (110 atoms): 2,192 to 2,591 s each on 4 vCPUs (AMD EPYC).", "r²SCAN relaxation of the glass in the DFT code, 6 runs (110 atoms): 240 to 604 s each on 16 vCPUs (AMD EPYC, Intel Xeon).", "levels of the glass in the DFT code, once with HSE06 and twice with dielectric-dependent PBE0, 6 runs (110 atoms): 267 to 481 s each on 16 vCPUs (AMD EPYC, Intel Xeon).", "melt and quench of the insulator on the channel with PET-MAD, 10 runs (284 atoms): 1,084 to 2,249 s each on 16 vCPUs (AMD EPYC).", "r²SCAN relaxation of the stack in the DFT code, 10 runs (380 atoms): 243 to 581 s each on 16 vCPUs (Intel Xeon)."]}